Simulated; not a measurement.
{"formula": "TaIr2Zn", "space_group": "I4/mmm", "property": "orbital make-up of the electronic states", "method": {"name": "r²SCAN, with Löwdin's projections of the states", "program": "our DFT code", "known_error": "In our tests on 61 crystals, our DFT code and VASP agreed within 0.05 eV on a centre and 1 point on a share nine times in ten, but another choice of orbitals often changes a share by 10 to 60% of itself, and typically moves a centre by 0.1 eV, or by 0.3 for an early metal's d and 0.7 for a metal's p."}, "notes": ["Our DFT code projects the states on free atoms' orbitals, made orthogonal by Löwdin's method, and our own script averages over energy, so counts and shares are approximate.", "A shell's centre is the mean energy of the middle 80% of its filled states, over all its element's atoms, and its marks are the means around their 10% and 90% points. Its count includes its share of the bonds, so a formally empty shell has one too.", "In our tests against measurement (in arXiv:1505.05245 and arXiv:2007.11150), r²SCAN put the d states of Zn and Cd 1.6 to 3.2 eV too high.", "Energies are from the Fermi level, and states are counted down to −12 eV, or −17 for Ta 5d and Zn 3d. A shell may have gaps between its marks, so its centre is a mean and needn't be a level. Weight in a distant band can pull a mark far out, and the centre too.", "Densities of states are of both spins, and are converged to about 5%, except beside narrow peaks and in dips. Those at the Fermi level are averaged over about 0.1 eV, so beside a steep edge they take in its tail.", "The rest of the states lies in shells that aren't named, such as most elements' outer s, or in no orbital, as between the atoms. Most metals' empty p shells aren't projected on, so their neighbours' counts and shares take in part of that weight.", "These states are calculated without spin–orbit coupling, which would split Ir 5d and Ta 5d."], "structure": {"cell": {"a": 4.092, "c": 7.081}, "sites": [["Ta", "2a", 0, 0, 0], ["Ir", "4d", 0, 0.5, 0.25], ["Zn", "2b", 0, 0, 0.5]], "relaxed_in": "r²SCAN", "starting_structure": "a calculated one from the Alexandria database"}, "values": {"filled_shells": {"Ta 5d": {"electrons_per_atom": 4.0, "centre_eV": -3.72, "lower_mark_eV": -6.7, "upper_mark_eV": -1.2}, "Ir 5d": {"electrons_per_atom": 8.1, "centre_eV": -3.35, "lower_mark_eV": -5.8, "upper_mark_eV": -1.3}, "Zn 3d": {"electrons_per_atom": 9.9, "centre_eV": -7.59, "lower_mark_eV": -7.8, "upper_mark_eV": -6.5}}, "states_at_the_fermi_level_per_eV_per_atom": 0.25, "mean_states_per_eV_per_atom_in_ranges_from_the_fermi_level": {"−1.5 to 0 eV": 0.52, "−0.3 to 0 eV": 0.27, "0 to 0.3 eV": 0.25, "0 to 1.5 eV": 0.41}, "shares_at_the_fermi_level_percent": {"Ir 5d": 44, "Ta 5d": 31, "Zn 3d": 1, "the rest": 24}, "states_at_the_fermi_level_per_eV_per_atom_of_its_element": {"Ta 5d": 0.32, "Ir 5d": 0.22, "Zn 3d": 0.009}}, "ground_state": {"method": "r²SCAN", "program": "our DFT code", "energy_above_hull_meV_per_atom": 0, "magnetic_order": "none"}, "notes_on_the_results": {"notes": ["Within 1.5 eV of the Fermi level the density of states, per eV and atom and averaged over about 0.1 eV, is highest (1.17) at the lower end of that range. Within 1.5 eV of the Fermi level it is lowest (0.16) at +0.85 eV."]}, "run_times": {"this_property": ["Our DFT code, r²SCAN single point with density of states (4 atoms, 10×10×10 k-mesh, 19×19×19 k-mesh for the density of states): 25 s on 4 vCPUs (AMD EPYC)."]}}